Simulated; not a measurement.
{"formula": "TlLa(SeO3)2", "space_group": "C2/c", "property": "effective masses", "method": {"name": "r²SCAN without spin–orbit coupling or phonons, as the bare bands' conductivity masses, averaged over each edge's carriers at 300 K", "program": "The DFT code and BoltzTraP2 26.3.1", "known_error": "We have no test on bands as narrow as its holes', whose masses depend strongly on the functional, and whose real carriers often hop as small polarons, while in our tests the electrons' masses of 12 semiconductors were 8% off HSE06's."}, "notes": ["A carrier's mass is the harmonic mean over directions.", "The distance to the next band is the least at one k-point, among the states within 0.1 eV of the edge.", "Spin–orbit coupling on its heavy atoms can change the masses markedly.", "Coordinates of k are in the reciprocal axes of the conventional cell.", "The remaining notes are on the crystal's structure and ground state.", "The gap in r²SCAN is typically 20 to 30% too narrow, by our tests."], "structure": {"cell": {"a": 8.665, "b": 10.941, "c": 7.784, "beta": 106.44}, "sites": [["Tl", "4e", 0, 0.1624, 0.25], ["La", "4e", 0, 0.562, 0.25], ["Se", "8f", 0.2044, 0.1221, 0.8035], ["O", "8f", 0.0939, 0.3862, 0.074], ["O", "8f", 0.1857, 0.2687, 0.7326], ["O", "8f", 0.2232, 0.0403, 0.6264]], "relaxed_in": "r²SCAN", "starting_structure": "a calculated one from the Alexandria database"}, "values": {"electron_mass_mₑ": 1.4, "electron_masses_by_direction_mₑ": {"along b": 1.2, "at 4° from the normal to the bc plane": 1.2, "at 4° from c": 2.4}, "electron_density_of_states_mass_mₑ": 2.3, "effective_density_of_conduction_states_at_300_K_per_cm3": 8.5e+19, "conduction_bottom_at": "near k = (0.38, 0, −0.28)", "distance_to_the_next_conduction_band_eV": 0.24, "hole_mass_mₑ": 3.8, "hole_masses_by_direction_mₑ": {"at 2° from a": 2.3, "along b": 3.1, "at 2° from the normal to the ab plane": 32}, "hole_density_of_states_mass_mₑ": 9.4, "effective_density_of_valence_states_at_300_K_per_cm3": 7.2e+20, "valence_top_at": "near k = (0.33, 0, 0)", "distance_to_the_next_valence_band_eV": 0.0}, "ground_state": {"method": "r²SCAN", "program": "dft", "energy_above_hull_meV_per_atom": 15, "magnetic_order": "none"}, "run_times": {"this_property": ["r²SCAN single point with band energies, 5 runs (20 atoms, 30 k-points): from 12 s (bands at 52 k-points) to 2.2 min (bands at 320 k-points) on 16 vCPUs, summing to 4.6 min.", "r²SCAN single point with band energies (20 atoms, 30 k-points, bands at 2 k-points): 14 s on 4 vCPUs (Intel Xeon).", "BoltzTraP2, band interpolation and Boltzmann transport (20 atoms, 7 bands, 558 irreducible k-points): 6 s on 4 vCPUs (AMD EPYC).", "Together these used 75 vCPU-minutes."]}}